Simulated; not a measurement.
{"formula": "Ni5Ir", "space_group": "P-62m", "property": "plasma frequency and Fermi velocity", "method": {"name": "r²SCAN", "program": "The DFT code and BoltzTraP2 26.3.1", "known_error": "In our tests on 28 metals, its plasma frequencies missed the measured ones by 13% in the median and were mostly too high, most of all in the magnets Fe and FeSn, at 1.7 and 2.6 times the measured."}, "notes": ["BoltzTraP2 interpolated the bands from 576 irreducible k-points. The sums over the Fermi surface are at 300 K, without spin–orbit coupling. The plasma frequency is Drude's, unscreened. All electrons are taken to have one mean free path λ, which isn't calculated. Correlations that make electrons heavier are left out.", "These are the figures of the magnetic order that is given, and can change much with that order.", "The remaining notes are on the crystal's structure and ground state.", "The magnetic orders were compared without spin–orbit coupling, which is strong on Ir, and can change which is lowest.", "r²SCAN can give a metal moments that are too large, or that the real one lacks, and can choose the wrong order."], "structure": {"cell": {"a": 4.356, "c": 4.116}, "sites": [["Ni", "2c", "1/3", "2/3", 0], ["Ni", "3g", 0.3398, 0, 0.5], ["Ir", "1a", 0, 0, 0]], "relaxed_in": "r²SCAN", "starting_structure": "a calculated one from the Alexandria database"}, "values": {"plasma_frequency_eV": 4.66, "rms_fermi_velocity_1e5_m_per_s": 2.84, "resistivity_times_mean_free_path_1e-16_ohm_m2": 9.12, "lowest_plasma_frequency_eV": 4.29, "highest_plasma_frequency_eV": 4.83, "resistivity_times_mean_free_path_along_best_axis_1e-16_ohm_m2": 8.1, "resistivity_times_mean_free_path_along_worst_axis_1e-16_ohm_m2": 9.74, "spin_polarisation_of_current_percent": 52}, "ground_state": {"method": "r²SCAN", "program": "dft", "energy_above_hull_meV_per_atom": 27, "magnetic_order": "ferromagnetic"}, "notes_on_the_results": {"notes": ["The plasma frequency is 4.83 eV in the ab plane and 4.29 along c, with a root mean square of 4.66.", "The resistivity times λ is 9.74 × 10⁻¹⁶ Ω m² in the ab plane and 8.10 along c, with a harmonic mean of 9.12.", "The mean plasma frequency is 4.07 eV for the majority spin and 2.27 eV for the minority spin, which add in squares. In these sums the two spins have 0.15 and 1.01 states per eV and atom, with root-mean-square velocities of 6.98 and 1.48 × 10⁵ m/s. With one relaxation time, the current's spin polarisation is 52%, in favour of the majority spin.", "The remaining notes are on the crystal's structure and ground state.", "Another structure of this formula, one from Alexandria in space group C2/m, lies 13 meV per atom below the crystal."]}, "run_times": {"this_property": ["r²SCAN single point with band energies (6 atoms, 12×12×12 k-mesh, bands at 96 k-points, spin-polarised): 58 s on 4 vCPUs (AMD EPYC).", "r²SCAN single point with band energies, 4 runs (6 atoms, 12×12×12 k-mesh, spin-polarised): from 17 s (bands at 320 k-points) to 27 s (bands at 576 k-points) on 16 vCPUs (AMD EPYC), summing to 89 s.", "BoltzTraP2, band interpolation and Boltzmann transport, 3 runs (6 atoms): from 23 s (17 bands, 243 irreducible k-points) to 31 s (17 bands, 576 irreducible k-points) on 4 vCPUs (AMD EPYC), summing to 83 s.", "Together these used 33 vCPU-minutes."]}}